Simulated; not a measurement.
{"formula": "Bi(HSeO3)(SeO3)", "space_group": "Cc", "property": "Bader charges", "method": {"name": "r²SCAN+rVV10, with Bader's analysis of the density", "program": "our DFT code", "known_error": "In our tests on over 100 crystals, our DFT code's and VASP's mean charges of an element differed by 0.01 e in the median, and by about 0.3 e at most, in perchlorates, where our DFT code's match a calculation with all the electrons."}, "notes": ["A Bader charge is not an oxidation state: in a salt it's usually smaller, and in an alloy it also counts how the atoms share the space.", "Our own script averages the atoms' charges, and gives any maximum of the density on a bond between two like atoms of a non-metal or metalloid to those atoms.", "The values leave out spin–orbit coupling.", "The remaining notes are on the crystal's structure and ground state.", "Without spin–orbit coupling, a wide gap in r²SCAN+rVV10 of an oxide of Bi is typically within about 10% of the measured edge of absorption.", "With spin–orbit coupling a gap in r²SCAN+rVV10 is usually too narrow, so it needn't be nearer the real one than the gap without."], "values": {"mean_charges_e": {"Bi": 2.06, "H": 0.63, "Se": 2.09, "O": -1.15}, "mean_basin_volumes_Å3": {"Bi": 18.8, "H": 1.5, "Se": 16.0, "O": 14.8}}, "structure": {"cell": {"a": 5.585, "b": 6.73, "c": 15.044, "beta": 90.17}, "sites": [["Bi", "4a", 0, 0.2058, 0], ["H", "4a", -0.0855, -0.1336, 0.7089], ["Se", "4a", 0.4789, 0.1176, 0.1334], ["Se", "4a", 0.4879, 0.2472, 0.8471], ["O", "4a", 0.2166, 0.153, 0.4047], ["O", "4a", 0.2423, 0.2562, 0.6289], ["O", "4a", 0.2517, 0.3504, 0.9012], ["O", "4a", 0.2737, 0.2976, 0.1124], ["O", "4a", 0.4689, 0.0258, 0.0249], ["O", "4a", 0.5017, 0.4244, 0.7607]], "relaxed_in": "r²SCAN+rVV10", "starting_structure": "a calculated one from the Materials Project"}, "ground_state": {"method": "r²SCAN+rVV10", "program": "our DFT code", "energy_above_hull_meV_per_atom": 7, "magnetic_order": "none"}, "run_times": {"this_property": ["Our DFT code, r²SCAN+rVV10 single point with Bader charges (20 atoms, 144 k-points): 25 s on 16 vCPUs (AMD EPYC)."]}}